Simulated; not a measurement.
{"formula": "NaC6O2Br4", "space_group": "P2_1/c", "property": "relaxed structure and formation energy", "method": {"name": "r²SCAN+rVV10", "program": "dft", "known_error": "On layered crystals in our tests, it missed measured formation enthalpies by 0.08 eV per atom and volumes by 1.9% on average. Its competing phases and elements may have used any of our builds. Put on one zero, their energies agreed within 0.13 meV per atom in nine of ten, but about one magnetic run in fifty ended in another state."}, "notes": ["The hull is built from a list of measured and predicted phases of these elements, in the same method. Most of those were relaxed by a learned potential and then loosely by DFT, which in a few left the potential's cell as it was.", "A label such as C1 counts that element's sites, in the structure's order.", "Our list of phases has no other structure of this formula, so none was compared.", "Its gap is called direct or indirect in the zone of the magnetic cell, which is twice as large as the crystal's primitive cell and folds its bands.", "r²SCAN+rVV10 can choose the wrong magnetic order, or give one to a crystal that really has none."], "caution": "Some of these results are doubtful; see the notes after them.", "structure": {"cell": {"a": 8.131, "b": 3.673, "c": 16.388, "beta": 111.8}, "sites": [["Na", "2a", 0, 0, 0], ["C", "4e", 0.3118, 0.0057, 0.4835], ["C", "4e", 0.3796, 0.6337, 0.9194], ["C", "4e", 0.4429, 0.1415, 0.5646], ["O", "4e", 0.1492, 0.0063, 0.4699], ["Br", "4e", 0.2072, 0.706, 0.3131], ["Br", "4e", 0.3537, 0.183, 0.1479]], "relaxed_in": "r²SCAN+rVV10", "before_relaxation": {"source": "a measured one from the Crystallography Open Database", "space_group": "P2_1/c", "cell": {"a": 8.191, "b": 3.669, "c": 16.542, "beta": 111.67}, "sites": [["Na", "2a", 0, 0, 0], ["C", "4e", 0.3119, 0.005, 0.4859], ["C", "4e", 0.3808, 0.633, 0.9218], ["C", "4e", 0.4458, 0.149, 0.5658], ["O", "4e", 0.151, 0.004, 0.4714], ["Br", "4e", 0.2076, 0.7025, 0.3156], ["Br", "4e", 0.3582, 0.1841, 0.1479]]}}, "values": {"formation_energy_eV_per_atom": -0.272, "energy_above_hull_meV_per_atom": 324, "cohesive_energy_eV_per_atom": 4.81, "band_gap_eV": 0.58, "gap_is_direct": true, "least_direct_gap_eV": 0.58, "density_g_per_cm3": 3.26, "volume_Å3_per_atom": 17.48, "magnetic_order": "antiferromagnetic", "kind_of_order_is_decided_in_this_method": true, "net_moment_μB_per_formula_unit": 0.0, "dimensions_of_bonding": 2, "is_polar": false, "nearest_neighbours_Å": {"C–O": 1.26, "C–C": 1.37, "C–Br": 1.88, "Na–O": 2.33}, "neighbours": {"Na": "4 O (2 at 2.33 and 2 at 2.37 Å) and 2 Br at 3.07 Å", "C1": "1 O at 1.26 Å and 2 C at 1.45 Å", "C2 and C3": "2 C at 1.37 to 1.45 Å (122° apart) and 1 Br at 1.88 Å", "O": "1 C at 1.26 Å and 2 Na at 2.33 and 2.37 Å", "Br1": "1 C at 1.88 Å", "Br2": "1 C at 1.88 Å and 1 Na at 3.07 Å"}, "shortest_distances_of_other_pairs_Å": {"Na–C": 3.21, "Na–Na": 3.67}, "lowest_mixture_of_other_formulas": [{"formula": "C", "share_of_atoms": 0.385}, {"formula": "CO2", "space_group": "Pa-3", "share_of_atoms": 0.231, "formation_energy_eV_per_atom": -1.384, "structure_is_from": "the Materials Project"}, {"formula": "Br2", "share_of_atoms": 0.231}, {"formula": "NaBr", "space_group": "Fm-3m", "share_of_atoms": 0.154, "formation_energy_eV_per_atom": -1.8, "structure_is_from": "the Materials Project"}], "energy_above_that_mixture_meV_per_atom": 324}, "measured": ["Measured at 100 K: a = 8.191 Å, b = 3.669 Å, c = 16.542 Å and β = 111.67° (Molčanov et al., CrystEngComm, 2011; COD 7206339). The relaxed volume is 1.6% smaller. In the measured cell, the relaxed fractional coordinates put every atom within 0.05 Å of its measured place.", "Measured: volume 17.77 Å³/atom (100 K, diffraction)."], "notes_on_the_results": {"notes": ["DFT reaches this structure both by itself and after a learned potential has taken the relaxation's first steps. No distortion of lower symmetry was looked for, except any that an order of spins or orbitals brings, so the crystal may be unstable against one.", "Through its 4 O and 2 Br, Na shares edges with 2 Na. That count leaves out C.", "The strongest bonds, judged by their lengths, form layers, and the shortest contact between those is Br–Br at 3.72 Å.", "The formation energy is relative to bcc Na, graphite, O₂ molecules and solid Br₂.", "Where a spin is spread over several atoms, as here, the gap in r²SCAN+rVV10 was typically about half of HSE06's in our tests."]}, "run_times": {"relaxation_and_ground_state": ["r²SCAN+rVV10 single point, 26 runs: from 6 s (26 atoms, 30 k-points, light settings) to 33 s (52 atoms, 24 k-points, spin-polarised, light settings) on 16 vCPUs (AMD EPYC), summing to 6.4 min.", "r²SCAN+rVV10 relaxation, 13 runs: from 17 s (26 atoms, 36 k-points, 5 steps) to 2.0 min (52 atoms, 108 k-points, spin-polarised, 2 steps) on 16 vCPUs (AMD EPYC), summing to 9.2 min.", "r²SCAN+rVV10 single point with band energies, 2 runs (52 atoms, 50 k-points, spin-polarised): 1.9 min (bands at 62 k-points) and 2.7 min (bands at 106 k-points) on 16 vCPUs (AMD EPYC).", "Together these used 5.4 vCPU-hours."]}}